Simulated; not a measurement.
{"material": "amorphous SiO₂/largely crystalline HfO₂ with an oxide layer of Ta, at 10.9×10¹⁴ cations/cm²", "family": "thinner and thicker dipole layers between amorphous silica and largely crystalline hafnia", "design": {"dopant": "Ta", "codopant": null, "share": 50, "cations": 12}, "added_cations_1e14_per_cm2": {"Ta": 10.88}, "method": "Learned potentials made this structure. NEP89 quenched the two films, and PET-MAD relaxed them, and then, with every mass set to 25 u, melted the middle of the stack at 5000 K, held it at 3200 K for 4.5 ps, cooled it to 1400 K in 9 ps and then to 100 K, and relaxed it. r²SCAN at 500 eV (PAW, Γ point, dipole correction) then relaxed it for up to 12 steps, towards 0.12 eV/Å. Atoms tagged 0 stayed where the potentials put them, and those tagged 2 moved as one body. The undoped stacks' and crystalline oxides' values were calculated beforehand in the DFT code, with the same PAW files. A threshold shift is the vacuum step of a blank, which is the same stack with a layer of HfO₂, less this stack's. The blank's layer has as many cations as this one. What HSE06 adds to the blank is taken from a blank with eight. No cell was tested for whether bonds still join the silica to the hafnia.", "check_against_measurements": "At this dose the method failed its check. With La, Al and Y, mean shifts from the blank were 0.37 V off, where predicting no shift gives 0.29, though the three came out in the measured order. From the stack with no layer, which wasn't the check's zero, they were 0.20 V off. The measured values were interpolated or scaled from other doses, and the other elements and quantities are unchecked at this one. Measured with Ta alone, in other stacks: about +0.1 V from a cap of unknown dose (Sato et al., VLSI Symposium 2008).", "limits": "There is no silicon channel, gate metal or fixed charge, and the layer was put at the interface by hand. The potentials have no explicit long-range electrostatics. PET-MAD's energies favour large dipoles more than r²SCAN's do, so it probably exaggerates differences between layers. The slab's free faces can set its gap. The melt's height is fixed by an assumed volume for each oxide, which the added thickness mostly repeats.", "note": "This is one small glass. Its step scatters from glass to glass by 0.6 to 1.2 V, depending on the layer, so only the mean of many is a prediction. A state's shares are as the DFT code divides it among the atoms, and another division would give other shares.", "zero_of_the_shifts": "The blank only adds HfO₂ to HfO₂, which should shift nothing, yet its vacuum step lies 0.41 ± 0.05 V from that of the stack with no layer, for an unknown cause. So the zero of these shifts is unsure by about that much, and those from the blank were mostly more negative than the measured ones. This layer's mean shift is negative from the blank and positive from the stack with no layer, so the calculation doesn't show which way it moves a threshold.", "threshold_shift_of_all_cells_V": {"mean": -0.365, "standard_error": 0.061, "cells": 128, "mean_from_the_stack_with_no_layer": 0.045}, "r2SCAN": {"vacuum_step_hafnia_less_silica_eV": -1.19, "slab_gap_eV": 3.538, "highest_filled_state_shares": {"Si": 0.0, "O": 0.95, "Hf": 0.03, "Ta": 0.02}, "lowest_empty_state_shares": {"Si": 0.01, "O": 0.33, "Hf": 0.01, "Ta": 0.66}, "threshold_shift_V": -0.804, "largest_force_left_eV_per_angstrom": 0.117, "dopants": {"Ta": {"effective_coordination_number": 4.81, "oxygen_bond_angstrom": 1.924, "share_of_its_oxygens_on_Si": 0.26, "share_of_its_oxygens_on_Hf": 0.36}}, "Si_O_Si_bridges": 42, "oxygens_on_one_Si": 12, "O_O_bonds": 0}, "structure_from_the_learned_potentials": {"cell_angstrom": [10.5, 10.5, 32.0], "elements": "Si Si Si O O Si O Si O O O O O Si O Si O Si O O O Si O O Si O O O O O Si Si Si O Si Si O Si O O O O Si O Si O O O O O Si Si O O O Si Si O O O Si O O Si O O O O O O O O O O Hf O Hf Hf Hf O O Hf O O O O O O Hf Hf O Hf Hf O O Hf Hf O O Hf Hf Hf O O O Hf O Hf O Hf Hf O O O O O Hf O O Hf O O O O O O O O O O Hf O O O O O Hf O O Hf O O O Hf O Ta O Ta Ta O O O O Ta Ta O O Ta O O O O O O O O O O O Ta O O O O O O O Ta O Ta Ta O Ta Ta O O", "tags": "011111111000010101011101111100100011001111100111110000000001000010010111211122221121122112212122121221212111221211121122111121211211222121222221111111111111111111111111111111111111111111", "positions_angstrom": [[6.223, 4.49, 6.866], [6.153, 4.631, 9.874], [8.187, 2.634, 10.932], [0.45, 1.161, 11.784], [8.746, 5.248, 14.048], [1.365, 5.588, 11.151], [0.934, 4.931, 9.738], [9.054, 8.558, 12.38], [0.195, 5.55, 12.251], [4.187, 0.811, 6.215], [7.568, 8.087, 6.317], [6.368, 3.982, 8.393], [7.666, 4.291, 6.118], [4.957, 6.284, 14.188], [9.73, 7.758, 7.798], [4.441, 1.549, 12.28], [4.166, 2.169, 8.409], [5.514, 1.239, 14.938], [9.373, 4.705, 8.052], [6.484, 9.254, 10.727], [2.946, 1.252, 12.796], [1.714, 0.338, 12.403], [4.89, 8.663, 6.67], [9.603, 0.99, 15.232], [8.105, 6.626, 14.623], [8.221, 7.675, 11.3], [8.816, 10.144, 12.745], [6.505, 6.616, 14.424], [3.679, 10.112, 8.508], [10.27, 10.38, 7.525], [7.244, 10.338, 9.744], [9.988, 9.17, 8.539], [6.169, 7.696, 7.126], [6.127, 0.39, 8.69], [6.942, 7.698, 10.286], [4.113, 4.542, 11.79], [9.416, 6.224, 5.768], [9.2, 7.764, 6.263], [9.484, 3.241, 10.212], [2.523, 4.681, 11.818], [4.234, 5.35, 15.36], [0.014, 8.547, 11.69], [1.301, 8.561, 10.71], [8.571, 9.499, 9.216], [10.389, 3.931, 9.064], [6.632, 6.102, 10.351], [7.855, 1.151, 10.422], [6.93, 3.604, 10.837], [1.925, 7.075, 10.768], [0.952, 10.499, 13.834], [9.216, 4.729, 6.422], [3.746, 9.859, 6.888], [6.428, 7.874, 8.749], [5.076, 3.48, 6.26], [2.205, 9.547, 6.348], [0.645, 10.102, 6.192], [0.906, 2.618, 6.523], [0.977, 9.071, 9.159], [0.717, 1.18, 5.72], [4.579, 4.64, 10.247], [3.995, 2.358, 6.789], [5.842, 6.102, 6.827], [2.51, 2.918, 6.397], [4.596, 0.791, 9.171], [4.574, 0.99, 10.764], [0.59, 2.769, 8.143], [10.373, 3.712, 5.846], [2.255, 9.655, 11.444], [10.183, 8.895, 5.497], [1.623, 8.677, 15.567], [5.465, 0.891, 13.339], [4.791, 5.686, 12.711], [9.825, 4.507, 24.681], [7.873, 3.296, 22.618], [8.096, 4.644, 21.109], [1.35, 8.226, 22.221], [1.076, 0.372, 24.974], [6.324, 8.28, 26.071], [2.82, 3.034, 26.073], [6.324, 9.754, 24.682], [2.1, 6.265, 17.321], [9.816, 1.971, 22.387], [6.324, 1.782, 24.488], [1.838, 8.555, 19.458], [4.776, 0.572, 22.862], [4.572, 1.737, 26.446], [1.074, 1.742, 26.446], [0.94, 0.603, 22.786], [6.116, 2.247, 22.436], [9.824, 3.036, 26.073], [2.826, 9.757, 24.687], [10.05, 7.092, 22.394], [6.321, 3.032, 26.073], [4.571, 7.183, 19.534], [1.074, 6.99, 26.447], [9.827, 8.285, 26.075], [5.436, 9.293, 17.267], [2.825, 1.784, 24.488], [4.974, 5.005, 17.875], [4.574, 0.37, 24.973], [4.572, 5.619, 24.966], [8.182, 10.046, 21.008], [6.327, 7.03, 24.484], [4.275, 8.251, 22.045], [8.07, 1.737, 26.444], [0.972, 9.912, 20.938], [9.609, 8.736, 21.448], [4.798, 10.003, 21.116], [8.075, 6.987, 26.44], [1.074, 5.624, 24.97], [6.078, 7.12, 22.42], [1.07, 4.184, 26.5], [6.415, 5.941, 20.83], [8.254, 9.293, 19.13], [0.226, 4.269, 18.67], [4.573, 4.178, 26.494], [0.897, 4.423, 20.816], [2.058, 3.04, 19.91], [9.83, 1.786, 24.489], [2.825, 8.283, 26.073], [4.914, 0.062, 15.858], [1.349, 0.65, 19.244], [9.803, 5.839, 20.875], [9.82, 0.721, 20.784], [8.072, 4.18, 26.495], [6.622, 8.842, 21.58], [9.827, 9.757, 24.686], [8.211, 0.604, 22.863], [8.45, 6.752, 16.192], [6.323, 4.504, 24.681], [2.823, 6.875, 22.336], [2.336, 6.001, 20.411], [4.576, 6.985, 26.44], [2.823, 7.034, 24.486], [9.835, 7.036, 24.487], [4.408, 3.155, 22.659], [8.073, 5.619, 24.968], [1.104, 5.712, 22.794], [2.821, 4.506, 24.684], [8.074, 0.369, 24.973], [4.576, 9.427, 26.498], [8.073, 9.429, 26.499], [1.076, 9.432, 26.503], [2.896, 1.91, 22.222], [4.542, 5.874, 22.89], [5.754, 1.885, 19.33], [8.227, 3.779, 16.771], [4.119, 3.75, 16.593], [9.711, 1.277, 13.265], [7.335, 1.429, 18.194], [10.465, 4.895, 16.01], [5.196, 10.253, 18.998], [10.018, 1.924, 17.655], [2.804, 7.158, 18.859], [9.512, 5.205, 17.6], [4.326, 1.726, 20.545], [7.032, 1.623, 15.346], [2.636, 7.134, 15.649], [4.604, 2.597, 15.179], [2.413, 3.412, 17.074], [8.058, 6.133, 22.769], [1.814, 0.961, 16.691], [0.225, 3.01, 13.849], [6.489, 3.323, 20.334], [9.647, 3.341, 20.853], [8.471, 2.441, 12.525], [6.621, 7.536, 17.964], [6.573, 0.827, 20.888], [9.758, 6.964, 18.22], [8.336, 1.964, 16.729], [1.65, 6.011, 14.495], [1.209, 3.094, 22.351], [8.862, 7.832, 13.819], [4.852, 2.468, 17.796], [7.313, 9.375, 16.482], [7.846, 5.176, 18.892], [4.057, 7.616, 14.422], [0.101, 4.833, 14.079], [10.045, 9.511, 17.001], [8.57, 8.425, 17.542], [0.708, 10.352, 15.819], [4.61, 3.135, 12.362], [6.102, 6.041, 18.918], [1.275, 2.216, 18.332], [2.847, 10.465, 21.321], [3.816, 8.043, 17.17]]}, "structure_after_r2SCAN": {"cell_angstrom": [10.5, 10.5, 32.0], "elements": "Si Si Si O O Si O Si O O O O O Si O Si O Si O O O Si O O Si O O O O O Si Si Si O Si Si O Si O O O O Si O Si O O O O O Si Si O O O Si Si O O O Si O O Si O O O O O O O O O O Hf O Hf Hf Hf O O Hf O O O O O O Hf Hf O Hf Hf O O Hf Hf O O Hf Hf Hf O O O Hf O Hf O Hf Hf O O O O O Hf O O Hf O O O O O O O O O O Hf O O O O O Hf O O Hf O O O Hf O Ta O Ta Ta O O O O Ta Ta O O Ta O O O O O O O O O O O Ta O O O O O O O Ta O Ta Ta O Ta Ta O O", "tags": "011111111000010101011101111100100011001111100111110000000001000010010111211122221121122112212122121221212111221211121122111121211211222121222221111111111111111111111111111111111111111111", "positions_angstrom": [[6.223, 4.49, 6.866], [6.175, 4.588, 9.894], [8.236, 2.599, 10.959], [0.526, 0.98, 11.758], [8.936, 5.028, 13.977], [1.434, 5.527, 11.127], [0.955, 4.915, 9.712], [9.123, 8.415, 12.331], [0.296, 5.505, 12.253], [4.187, 0.811, 6.215], [7.568, 8.087, 6.317], [6.368, 3.982, 8.393], [7.666, 4.291, 6.118], [5.131, 6.072, 14.192], [9.73, 7.758, 7.798], [4.479, 1.429, 12.309], [4.166, 2.169, 8.409], [5.709, 1.028, 14.916], [9.373, 4.705, 8.052], [6.495, 9.227, 10.732], [2.999, 1.093, 12.836], [1.797, 0.168, 12.378], [4.89, 8.663, 6.67], [9.79, 0.705, 15.174], [8.282, 6.397, 14.538], [8.241, 7.602, 11.24], [8.87, 9.993, 12.692], [6.69, 6.36, 14.316], [3.679, 10.112, 8.508], [10.27, 10.38, 7.525], [7.24, 10.324, 9.75], [9.988, 9.17, 8.539], [6.169, 7.696, 7.126], [6.127, 0.39, 8.69], [6.928, 7.673, 10.281], [4.144, 4.402, 11.805], [9.416, 6.224, 5.768], [9.2, 7.764, 6.263], [9.525, 3.207, 10.22], [2.557, 4.561, 11.776], [4.474, 5.145, 15.405], [0.074, 8.411, 11.628], [1.359, 8.469, 10.657], [8.571, 9.499, 9.216], [10.389, 3.931, 9.064], [6.546, 6.095, 10.343], [7.844, 1.143, 10.42], [7.013, 3.616, 10.867], [2.015, 6.995, 10.703], [1.044, 10.228, 13.766], [9.216, 4.729, 6.422], [3.746, 9.859, 6.888], [6.428, 7.874, 8.749], [5.076, 3.48, 6.26], [2.205, 9.547, 6.348], [0.645, 10.102, 6.192], [0.906, 2.618, 6.523], [0.977, 9.071, 9.159], [0.717, 1.18, 5.72], [4.61, 4.481, 10.267], [3.995, 2.358, 6.789], [5.842, 6.102, 6.827], [2.51, 2.918, 6.397], [4.596, 0.791, 9.171], [4.579, 0.953, 10.764], [0.59, 2.769, 8.143], [10.373, 3.712, 5.846], [2.353, 9.525, 11.391], [10.183, 8.895, 5.497], [1.814, 8.375, 15.486], [5.532, 0.742, 13.312], [4.832, 5.537, 12.713], [10.134, 3.877, 24.667], [8.245, 2.739, 22.63], [8.351, 4.076, 21.1], [1.634, 7.65, 22.165], [1.385, -0.258, 24.96], [6.634, 7.65, 26.057], [3.13, 2.404, 26.059], [6.634, 9.124, 24.668], [2.302, 5.934, 17.291], [10.158, 1.442, 22.358], [6.633, 1.152, 24.474], [2.01, 8.052, 19.399], [5.082, -0.074, 22.803], [4.882, 1.107, 26.432], [1.384, 1.112, 26.432], [1.265, 0.02, 22.786], [6.508, 1.602, 22.442], [10.133, 2.406, 26.059], [3.135, 9.127, 24.673], [10.342, 6.52, 22.36], [6.63, 2.402, 26.059], [4.832, 7.14, 19.68], [1.384, 6.36, 26.433], [10.137, 7.654, 26.061], [5.61, 8.99, 17.166], [3.134, 1.154, 24.474], [4.824, 4.958, 18.081], [4.883, -0.26, 24.959], [4.881, 4.988, 24.952], [8.44, 9.509, 21.012], [6.637, 6.4, 24.47], [4.602, 7.707, 22.241], [8.379, 1.107, 26.43], [1.249, 9.371, 20.927], [9.864, 8.187, 21.447], [5.08, 9.315, 21.031], [8.384, 6.357, 26.426], [1.383, 4.993, 24.956], [6.356, 6.554, 22.446], [1.38, 3.554, 26.486], [6.623, 5.411, 20.82], [8.504, 9.007, 19.072], [0.265, 3.868, 18.578], [4.882, 3.548, 26.48], [1.193, 3.923, 20.702], [2.328, 2.835, 19.516], [10.14, 1.156, 24.475], [3.134, 7.652, 26.059], [5.107, -0.153, 15.834], [1.595, 0.297, 19.275], [10.062, 5.315, 20.823], [10.096, 0.182, 20.814], [8.382, 3.55, 26.481], [6.924, 8.219, 21.489], [10.136, 9.127, 24.672], [8.442, 0.079, 22.837], [8.597, 6.484, 16.113], [6.633, 3.874, 24.667], [3.132, 6.319, 22.332], [2.678, 5.549, 20.379], [4.885, 6.355, 26.426], [3.132, 6.404, 24.472], [10.144, 6.406, 24.473], [4.801, 2.493, 22.75], [8.382, 4.989, 24.954], [1.404, 5.125, 22.755], [3.13, 3.876, 24.67], [8.383, -0.262, 24.959], [4.886, 8.797, 26.484], [8.382, 8.799, 26.485], [1.386, 8.802, 26.489], [3.289, 1.254, 22.287], [4.837, 5.271, 22.867], [5.9, 1.428, 19.336], [8.449, 3.378, 16.696], [4.279, 3.541, 16.656], [9.79, 1.105, 13.231], [7.447, 1.053, 18.09], [10.625, 4.691, 15.942], [5.367, 9.912, 18.897], [10.202, 1.438, 17.596], [3.11, 6.741, 18.844], [9.622, 4.856, 17.533], [4.464, 1.304, 20.509], [7.279, 1.279, 15.2], [2.833, 6.834, 15.646], [4.913, 2.423, 15.275], [2.578, 3.039, 16.868], [8.348, 5.535, 22.744], [2.066, 0.546, 16.638], [0.372, 2.789, 13.788], [6.812, 2.723, 20.43], [9.953, 2.826, 20.832], [8.559, 2.32, 12.53], [6.811, 7.244, 17.979], [6.757, 0.225, 20.827], [9.811, 6.6, 18.239], [8.508, 1.563, 16.675], [1.895, 5.708, 14.456], [1.62, 2.465, 22.11], [8.985, 7.641, 13.749], [5.097, 2.405, 17.932], [7.484, 9.059, 16.421], [7.893, 4.788, 18.761], [4.273, 7.416, 14.471], [0.292, 4.616, 14.029], [10.22, 9.115, 16.879], [8.735, 8.087, 17.494], [0.873, 10.023, 15.744], [4.617, 3.013, 12.432], [6.26, 5.777, 18.969], [1.485, 1.755, 18.208], [3.157, 9.835, 21.252], [4.028, 7.698, 17.171]]}, "run_times": ["melt and quench of 2 cells with the learned potential PET-MAD, 64 runs (186 atoms): 2,757 to 5,511 s each on 4 vCPUs (AMD EPYC, Intel Xeon).", "r²SCAN relaxation, 128 runs (186 atoms): 140 to 1,916 s each on 16 vCPUs (AMD EPYC, Intel Xeon).", "HSE06 single point, 4 runs (186 atoms): 699 to 1,373 s each on 16 vCPUs (AMD EPYC, Intel Xeon)."]}